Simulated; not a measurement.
{"formula": "Cs2AgU2S6", "space_group": "C2/m", "property": "magnetic ground state among collinear orders", "method": {"name": "r²SCAN+rVV10", "program": "dft", "known_error": "On compounds of Ce, Yb and the actinides in our tests, it told rightly whether a magnet has a net moment or is an antiferromagnet in 29 of 41, and gave moments to 30 of 43 that have no magnetic order. Its competing phases and elements may have used any of our builds. Put on one zero, their energies agreed within 0.13 meV per atom in nine of ten, but about one magnetic run in fifty ended in another state."}, "notes": ["The moments are spins alone, and a site's is that within a sphere whose radius is about 0.4 of its atom's shortest bond.", "A label such as S1 counts that element's sites, in the structure's order.", "The values with spin–orbit coupling rest on a further run, with no atom moved and the spins started along c. All the others leave it out. A small change in an actinide's spin doesn't show that the coupling matters little.", "A partly filled 5f shell has several states in r²SCAN, and a calculation can end in one that is up to 0.1 eV per atom above the lowest, with another gap and another ranking of the magnetic orders.", "The moments on uranium are the spins alone, without the orbital moment, which opposes the spin and is usually as large or larger. The real moments on uranium, and their order, may be quite different, or they may vanish.", "r²SCAN puts the filled 5f levels of uranium too high and the empty ones too low, so the real gap may be much wider than r²SCAN's.", "With spin–orbit coupling a gap in r²SCAN+rVV10 is usually too narrow, so it needn't be nearer the real one than the gap without."], "caution": "Some of these results are doubtful; see the notes after them.", "structure": {"cell": {"a": 6.848, "b": 11.991, "c": 8.403, "beta": 104.14}, "sites": [["Cs", "4g", 0, 0.1579, 0], ["Ag", "2c", 0, 0, 0.5], ["U", "4h", 0, 0.3344, 0.5], ["S", "4i", 0.2994, 0, 0.3192], ["S", "8j", 0.2317, 0.1791, 0.6801]], "relaxed_in": "r²SCAN+rVV10", "starting_structure": "a calculated one from the Alexandria database"}, "values": {"magnetic_order": "ferromagnetic", "kind_of_order_is_decided_in_this_method": false, "net_moment_μB_per_formula_unit": 3.0, "magnetisation_T": 0.1, "site_moments_μB": {"U": 1.56, "S1": -0.07, "S2": -0.08}, "with_spin_orbit": {"sizes_of_spin_moments_μB": {"U": 1.42}, "net_spin_moment_μB_per_formula_unit": 2.78}, "without_it_on_the_same_k_points": {"sizes_of_spin_moments_μB": {"U": 1.56}, "net_spin_moment_μB_per_formula_unit": 3.0}, "list_of_orders": [{"order": "spins opposed in none of the U–U pairs at 3.98 Å, none at 6.86 Å and all at 8.40 Å", "energy_meV_per_magnetic_atom": 0.0}, {"order": "spins opposed in none of the U–U pairs at 3.98 Å, none at 6.86 Å and half at 8.40 Å", "energy_meV_per_magnetic_atom": 0.0}, {"order": "parallel spins", "energy_meV_per_magnetic_atom": 0}, {"order": "spins opposed in 1/3 of the U–U pairs at 3.98 Å, all at 6.86 Å and all at 8.40 Å", "energy_meV_per_magnetic_atom": 1.0}, {"order": "spins opposed in all of the U–U pairs at 3.98 Å, none at 6.86 Å and none at 8.40 Å", "energy_meV_per_magnetic_atom": 106}]}, "ground_state": {"method": "r²SCAN+rVV10", "program": "dft", "energy_above_hull_meV_per_atom": 43}, "notes_on_the_results": {"notes": ["By their coarse meshes of k-points, the list's energies can be several meV off.", "The magnetic order is undecided, since an order that lay near or below parallel spins in rougher runs has no final run on this structure. The values are for the lowest that has one.", "This is the lowest state found from 14 collinear starts. The list's distances and energies, per U, are from rougher runs with fewer k-points, on the structure to which parallel spins first relaxed. With the two compared states relaxed and with the full k-points, the best other state (spins opposed in 1/3 of the pairs at 3.98 Å, all at 6.86 Å and all at 8.40 Å) lies 3.8 meV per U higher. The list leaves out further states, from +1.3 up.", "Parallel spins gain 5.4 meV per U by a distortion that changes the crystal's symmetry, to which an opposed order led. Much of that gain may come from another filling of the f orbitals, and not from the atoms' moves.", "A distortion to a lower symmetry shifts atoms by up to 0.01 Å, which is averaged out in the structure that is given.", "Another order, which lay level with parallel spins in the rougher runs, has no final run on this state's structure. So their lead may be smaller."]}}